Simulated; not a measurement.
{"formula": "Ti3AlC4", "space_group": "Pm-3m", "property": "phonon spectrum", "method": {"name": "harmonic phonons by finite displacements in r²SCAN", "program": "Our DFT code for the forces and phonopy 4.13 for the interpolation, with our own scripts for the force constants and sums", "known_error": "In our tests on crystals that r²SCAN makes metals without moments, the entropy at 298 K was typically 2% from the measured one and at worst 13% too low (13 crystals), the highest optical frequency at Γ, without any longitudinal shift, typically 4% and at worst 14% (14), and the zone's boundary wasn't tested."}, "notes": ["The force constants are from frozen waves at 6 distinct wavevectors, on a superlattice that is at least 14 Å across.", "The electrons are smeared by 0.15 eV, which weakens any anomaly that comes from the Fermi surface.", "The sums over the modes are given whether or not the crystal survives to each temperature, and leave out anharmonicity, thermal expansion and the electrons' part.", "The k-points can move a metal's low modes far: in our tests a denser mesh raised one by half in one metal, and made a large imaginary one real in another.", "An instability that the Fermi surface causes between the calculated wavevectors could be missed, as could a weak one to a uniform strain.", "The Debye temperature is that of a Debye spectrum with the same mean frequency, and can lie far from the usual one, which rests on the sound waves.", "The dispersion's lines are in the reciprocal axes of the conventional cell, and run from Γ up to the wave that doubles the primitive cell. A point with * is interpolated, which is least sure for the lowest branches, and can make a real mode imaginary."], "structure": {"cell": {"a": 4.314}, "sites": [["Ti", "3c", 0, 0.5, 0.5], ["Al", "1a", 0, 0, 0], ["C", "1b", 0.5, 0.5, 0.5], ["C", "3d", 0.5, 0, 0]], "relaxed_in": "r²SCAN", "starting_structure": "an ordered model of a disordered alloy, made by putting other elements into a structure from the Materials Project or the Crystallography Open Database and relaxing it with the learned potential PET-OMat"}, "values": {"has_imaginary_modes": false, "highest_frequency_cm-1": 729, "optical_frequencies_at_gamma_cm-1": [241, 241, 241, 278, 278, 278, 355, 355, 355, 452, 452, 452, 506, 506, 506, 541, 541, 541, 613, 613, 613], "frequencies_at_zone_boundary_cm-1": {"X": [182, 182, 216, 216, 258, 263, 289, 289, 316, 338, 339, 339, 479, 479, 494, 494, 534, 582, 582, 595, 595, 628, 639, 640], "M": [188, 230, 230, 244, 244, 265, 292, 300, 311, 311, 376, 407, 470, 534, 534, 561, 577, 577, 583, 587, 611, 684, 684, 690], "R": [197, 197, 197, 223, 223, 223, 285, 285, 371, 371, 371, 446, 446, 468, 558, 558, 558, 569, 569, 569, 661, 729, 729, 729]}, "dispersion_cm-1": {"(ζ, 0, 0)": {"ζ = 0": [0, 0, 0, 241, 241, 241, 278, 278, 278, 355, 355, 355, 452, 452, 452, 506, 506, 506, 541, 541, 541, 613, 613, 613], "ζ = 1/8*": [57, 57, 96, 242, 242, 251, 279, 279, 280, 354, 354, 355, 460, 460, 467, 509, 509, 521, 545, 545, 545, 612, 612, 614], "ζ = 1/4*": [109, 109, 175, 241, 241, 276, 280, 282, 282, 350, 350, 351, 473, 473, 503, 508, 508, 558, 558, 564, 565, 609, 609, 621], "ζ = 3/8*": [155, 155, 229, 230, 230, 275, 286, 286, 304, 343, 343, 343, 479, 479, 498, 498, 527, 574, 574, 601, 601, 603, 617, 635], "ζ = 1/2": [182, 182, 216, 216, 258, 263, 289, 289, 316, 338, 339, 339, 479, 479, 494, 494, 534, 582, 582, 595, 595, 628, 639, 640]}, "(ζ, ζ, 0)": {"ζ = 0": [0, 0, 0, 241, 241, 241, 278, 278, 278, 355, 355, 355, 452, 452, 452, 506, 506, 506, 541, 541, 541, 613, 613, 613], "ζ = 1/8*": [80, 83, 131, 243, 245, 257, 280, 280, 283, 348, 353, 359, 467, 469, 479, 514, 519, 527, 541, 547, 557, 612, 614, 615], "ζ = 1/4": [149, 151, 230, 246, 246, 261, 281, 285, 317, 326, 341, 373, 486, 492, 529, 534, 539, 553, 560, 567, 605, 608, 627, 632], "ζ = 3/8*": [186, 211, 233, 241, 246, 274, 290, 290, 311, 319, 360, 395, 477, 516, 535, 565, 567, 567, 574, 593, 603, 653, 667, 672], "ζ = 1/2": [188, 230, 230, 244, 244, 265, 292, 300, 311, 311, 376, 407, 470, 534, 534, 561, 577, 577, 583, 587, 611, 684, 684, 690]}, "(ζ, ζ, ζ)": {"ζ = 0": [0, 0, 0, 241, 241, 241, 278, 278, 278, 355, 355, 355, 452, 452, 452, 506, 506, 506, 541, 541, 541, 613, 613, 613], "ζ = 1/8*": [99, 99, 157, 239, 257, 257, 282, 283, 283, 347, 347, 364, 474, 474, 491, 517, 530, 530, 545, 545, 564, 614, 614, 615], "ζ = 1/4*": [173, 173, 229, 256, 256, 266, 280, 304, 304, 336, 336, 396, 487, 487, 537, 550, 550, 566, 566, 567, 611, 634, 649, 649], "ζ = 3/8*": [200, 200, 209, 235, 235, 241, 288, 288, 348, 362, 362, 443, 466, 466, 551, 558, 558, 567, 567, 579, 648, 697, 705, 705], "ζ = 1/2": [197, 197, 197, 223, 223, 223, 285, 285, 371, 371, 371, 446, 446, 468, 558, 558, 558, 569, 569, 569, 661, 729, 729, 729]}}, "density_of_states": {"bin_width_cm-1": 40, "percent_of_modes": [0, 0, 1, 1, 5, 9, 11, 10, 8, 4, 1, 3, 8, 11, 13, 7, 6, 2, 0]}, "mean_frequency_cm-1": 423, "mean_frequency_by_element_cm-1": {"Ti": 288, "Al": 278, "C": 560}, "debye_temperature_of_the_mean_frequency_K": 811, "widest_gap_cm-1": 0, "zero_point_energy_meV_per_atom": 78.6, "vibrational_free_energy_meV_per_atom": {"50 K": 79, "100 K": 78, "200 K": 74, "298 K": 63, "600 K": -4, "1000 K": -146}, "vibrational_entropy_J_per_K_mol_atoms": {"50 K": 0.2, "100 K": 1.7, "200 K": 7.5, "298 K": 13.6, "600 K": 27.9, "1000 K": 39.9}, "isochoric_heat_capacity_J_per_K_mol_atoms": {"50 K": 0.7, "100 K": 4.5, "200 K": 12.7, "298 K": 17.6, "600 K": 22.7, "1000 K": 24.1}, "isochoric_specific_heat_at_298_K_J_per_g_K": 0.645, "mean_on_site_force_constant_N_per_m": {"Ti": 255, "Al": 130, "C": 228}, "rms_displacement_along_one_axis_at_298_K_Å": {"Ti": 0.053, "Al": 0.068, "C": 0.059}, "rms_displacement_along_one_axis_at_0_K_Å": {"Ti": 0.037, "Al": 0.049, "C": 0.052}}, "ground_state": {"method": "r²SCAN", "program": "our DFT code", "energy_above_hull_meV_per_atom": 233, "magnetic_order": "none"}, "repeats": [{"of": "harmonic phonons", "report": ["VASP repeated the harmonic phonons with r²SCAN, on our DFT code's structure, at all its wavevectors.", "Stability of the harmonic phonons in r²SCAN: no mode is imaginary at the wavevectors that were calculated, and the interpolation finds none between them, though it can miss a weak instability to a uniform strain.", "At Γ the optical modes are at 241 (×3), 278 (×3), 355 (×3), 453 (×3), 507 (×3), 542 (×3) and 614 (×3) cm⁻¹. The whole spectrum's top is 730 cm⁻¹.", "On the zone's boundary, where a wave doubles the cell, the lowest mode at each point is 182 cm⁻¹ at X, 188 cm⁻¹ at M and 197 cm⁻¹ at R. The softest has 91% of its kinetic energy on Ti, and moves the atoms mostly across the wavevector. Ti moves furthest.", "The spectrum has no gap wider than 6 cm⁻¹.", "The mean frequency is 423 cm⁻¹. By element it is 288 for Ti, 278 for Al and 561 for C. At 298 K the root-mean-square displacement along one axis is 0.053 Å for Ti, 0.068 Å for Al and 0.059 Å for C.", "The zero-point energy is 78.7 meV per atom, and the vibrational free energy, with it, is 63 meV per atom at 298 K, −4 at 600 K and −146 at 1000 K. At 298 K the entropy is 13.6 and the heat capacity at constant volume 17.6 J/(K·mol of atoms), which is 71% of 3R. These leave out anharmonicity, thermal expansion and the electrons' part.", "For this check both codes moved the atoms by about 0.025 Å, and not the first run's 0.003, so our test by energy that the electrons kept their state is looser. VASP's energy at rest isn't tested, since the codes' energies can't be compared.", "VASP repeated the forces on our DFT code's structure."], "run_times": {"this_calculation": ["Our DFT code, r²SCAN single point, 19 runs: from 17 s (8 atoms, 1,024 k-points) to 96 s (32 atoms, 256 k-points) on 16 vCPUs (AMD EPYC), summing to 14 min.", "phonopy, phonon spectrum and thermal properties from given force constants (8 atoms): 2 s on 4 vCPUs (Intel Xeon)."]}}], "notes_on_the_results": {"notes": ["The zone's boundary is listed only where a wave doubles the cell. The softest mode there has 92% of its kinetic energy on Ti, and moves the atoms mostly across the wavevector. Ti moves furthest.", "The spectrum has no gap wider than 6 cm⁻¹."]}, "run_times": {"this_property": ["Our DFT code, r²SCAN single point (8 atoms, 1,024 k-points): 7 s on 4 vCPUs (AMD EPYC).", "Our DFT code, r²SCAN single point, 19 runs: from 12 s (8 atoms, 1,024 k-points) to 79 s (32 atoms, 256 k-points) on 16 vCPUs (AMD EPYC), summing to 14 min.", "phonopy, phonon spectrum and thermal properties from given force constants (8 atoms): 2 s on 4 vCPUs (Intel Xeon).", "phonopy, phonon density of states from given force constants (8 atoms): 2 s on 4 vCPUs (Intel Xeon).", "phonopy, phonon dispersion from given force constants (8 atoms): 1 s on 4 vCPUs (Intel Xeon).", "Together these used 3.7 vCPU-hours."]}}